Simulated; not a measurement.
{"formula": "Sr3ErRhO6", "space_group": "R-3c", "property": "dielectric response", "method": {"name": "r²SCAN perturbation theory, at 0 K", "program": "our DFT code", "known_error": "In our tests against measurements, in r²SCAN, electronic permittivities under 5, in transition metals' compounds, were typically 10% off (4 crystals), and static ones under 20 were 4% off (85, mostly measured at room temperature); in oxides with 4f in the core, three electronic ones were within 7% and four static ones under 30 were 1 to 22% off."}, "notes": ["The indices and the reflectance, at normal incidence, hold well below the gap and above the vibrations, and the polarisability is by Clausius and Mossotti's relation. A single permittivity is a mean over directions, and the single index and the reflectance follow from the mean electronic permittivity. The principal indices are listed lowest first, and the birefringence is their spread.", "Tensors have x along a and y in the plane of a and b, and a Born tensor is that of the atom at its site's listed position, with a row for each direction of the field.", "The listed frequencies are harmonic, at Γ and transverse, with each degenerate set given once. Stability away from Γ wasn't calculated.", "The remaining notes are on the crystal's structure and ground state.", "Er is calculated as trivalent, with its 4f electrons held in the core, so their moment and levels are left out. Its PAW file is pslibrary's, regenerated with an added f projector that was set by agreement with VASP.", "The gap in r²SCAN is usually too narrow, but the 4f levels that are left out, above all Pr's and Tb's, can really lie inside a wide gap, and make the real one narrower still."], "structure": {"cell": {"a": 9.762, "c": 11.264}, "sites": [["Sr", "18e", 0.3694, 0, 0.25], ["Er", "6a", 0, 0, 0.25], ["Rh", "6b", 0, 0, 0], ["O", "36f", 0.022, 0.1778, 0.3863]], "relaxed_in": "r²SCAN", "starting_structure": "a calculated one from the Materials Project"}, "values": {"static_permittivity": 13.1, "electronic_permittivity": 4.41, "ionic_permittivity": 8.65, "refractive_index": 2.1, "principal_refractive_indices": [2.037, 2.037, 2.223], "birefringence": 0.186, "reflectance_below_the_gap": 0.126, "electronic_polarisability_Å3_per_formula_unit": 19.7, "static_permittivity_tensor": [[12.2, 0, 0], [0, 12.2, 0], [0, 0, 14.8]], "electronic_permittivity_tensor": [[4.15, 0, 0], [0, 4.15, 0], [0, 0, 4.94]], "born_charges_e": [{"site": "Sr", "mean": 2.63, "tensor": [[2.68, 0, 0], [0, 2.89, 0.35], [0, 0.26, 2.33]]}, {"site": "Er", "mean": 3.47, "tensor": [[2.18, 0, 0], [0, 2.18, 0], [0, 0, 6.05]]}, {"site": "Rh", "mean": 1.42, "tensor": [[1.26, -0.04, 0], [0.04, 1.26, 0], [0, 0, 1.72]]}, {"site": "O", "mean": -2.13, "tensor": [[-1.66, 0.41, -0.17], [0.34, -2.28, 0.35], [-0.22, 0.41, -2.46]]}], "infrared_active_frequencies_cm-1": [113, 125, 132, 146, 161, 170, 189, 226, 248, 310, 351, 382, 401, 414, 460, 493, 531], "permittivity_that_each_adds": [0.09, 0.01, 0.23, 0.03, 0.42, 2.7, 0.93, 1.74, 0.09, 0.11, 0.17, 0.0, 0.89, 0.12, 0.25, 0.56, 0.31], "other_optical_frequencies_cm-1": [96, 112, 120, 123, 142, 155, 170, 186, 201, 212, 218, 228, 264, 287, 318, 371, 387, 388, 488, 490, 524, 539, 544, 557, 587], "highest_polar_longitudinal_frequency_cm-1": 604}, "ground_state": {"method": "r²SCAN", "program": "our DFT code", "energy_above_hull_meV_per_atom": 0, "magnetic_order_without_4f_moments": "none"}, "notes_on_the_results": {"notes": ["Of the 8.65 that the ions add to the mean permittivity, 2.70 comes from the vibration at 170 cm⁻¹ (kinetic energy 44% Sr, 38% Rh and 18% O), 1.74 from that at 226 cm⁻¹ (34% Er, 33% Rh and 29% O) and 0.93 from that at 189 cm⁻¹ (53% Sr, 21% Rh, 16% Er and 10% O). The lowest vibration that adds 0.1 or more is at 132 cm⁻¹ (76% Sr and 12% Er), and adds 0.23. The polar vibrations' mean frequency, weighted by what each adds and taken over inverse squares, is 207 cm⁻¹.", "The lowest optical vibration's kinetic energy is 63% Er and 29% Sr, and the highest one's 100% O.", "The structure's symmetry forbids piezoelectricity."]}, "run_times": {"this_property": ["Our DFT code, r²SCAN DFPT Γ-point phonons, permittivity and Born charges with their ground state (22 atoms, 54 k-points, 96-point k-mesh for the field's response in a reduced basis): 7.3 min on 16 vCPUs (AMD EPYC)."]}}